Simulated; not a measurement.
{"formula": "In4Te3", "space_group": "Pnnm", "property": "formation and cohesive energy", "units": {"formation energy": "eV per atom", "cohesive energy": "eV per atom"}, "notes": ["The measured volume is a single paper's, mostly at room temperature, and other papers' can differ from it by 1 or 2%.", "These energies are for 0 K, without zero-point motion, and without spin–orbit coupling unless their method names it.", "The starting structure is a measured one from the Crystallography Open Database, with 28 atoms in the primitive cell.", "A method without structure_from relaxed the crystal itself. Its time sums all of its runs on this crystal, with any search of magnetic orders. A method with structure_from starts from that ground state, whose runs its time leaves out, and so does one with relaxed_again_from, which then relaxes the crystal by its own method. Runs on elements and free atoms, which many crystals share, are mostly left out too. Machines differ, so like runs' times can differ severalfold. K-points are counted before symmetry."], "calculated": {"the local density approximation": [{"method": "LDA", "program": "our DFT code", "notes": ["Its PAW files were made for PBE, and in tests two programs' LDA formation energies typically differed by 0.01 eV per atom, and by 0.02 in oxides."], "values": {"formation energy": -0.248}, "volume_above_measured_percent": -4.9, "vCPU_hours": 1.1, "longest_run": "Our DFT code, LDA single point (28 atoms, 12 k-points, spin-polarised): 60 s on 4 vCPUs (AMD EPYC)"}], "GGAs": [{"method": "AM05", "program": "VASP 6.6.1", "values": {"formation energy": -0.249}, "volume_above_measured_percent": 0.0}, {"method": "BLYP", "program": "our DFT code", "caution": "Some of these results are doubtful; see the notes after them.", "values": {"formation energy": -0.371}, "volume_above_measured_percent": 25.0, "vCPU_hours": 1.3, "longest_run": "Our DFT code, BLYP relaxation (28 atoms, 60 k-points, 10 steps): 84 s on 16 vCPUs (Intel Xeon)", "notes_on_the_results": {"notes": ["Its relaxation moved far from the starting structure, so its bonding may differ from the real crystal's."]}}, {"method": "PBE", "program": "VASP 6.6.1", "values": {"formation energy": -0.284}, "volume_above_measured_percent": 6.8}, {"method": "PBE", "program": "our DFT code", "values": {"formation energy": -0.285}, "volume_above_measured_percent": 7.1, "vCPU_hours": 0.94, "longest_run": "Our DFT code, PBE single point (28 atoms, 12 k-points, spin-polarised): 64 s on 4 vCPUs (AMD EPYC)"}, {"method": "PBEsol", "program": "our DFT code", "values": {"formation energy": -0.248}, "volume_above_measured_percent": -1.5, "vCPU_hours": 1.3, "longest_run": "Our DFT code, PBEsol single point with band energies (28 atoms, 32 k-points, bands at 66 k-points): 64 s on 16 vCPUs (Intel Xeon)"}, {"method": "PBEsol", "program": "VASP 6.6.1", "values": {"formation energy": -0.248}, "volume_above_measured_percent": -1.7}, {"method": "revPBE", "program": "our DFT code", "values": {"formation energy": -0.302}, "volume_above_measured_percent": 12.5, "vCPU_hours": 1.0, "longest_run": "Our DFT code, revPBE relaxation (28 atoms, 24 k-points, 11 steps): 68 s on 16 vCPUs (Intel Xeon)"}, {"method": "RPBE", "program": "our DFT code", "values": {"formation energy": -0.299}, "volume_above_measured_percent": 15.6, "vCPU_hours": 0.93, "longest_run": "Our DFT code, RPBE single point (28 atoms, 12 k-points, spin-polarised): 61 s on 4 vCPUs (AMD EPYC)"}], "GGAs with dispersion forces": [{"method": "BEEF-vdW", "program": "VASP 6.6.1", "values": {"formation energy": -0.301}, "volume_above_measured_percent": 12.1}, {"method": "optB86b-vdW", "program": "VASP 6.6.1", "values": {"formation energy": -0.268}, "volume_above_measured_percent": 2.3}, {"method": "optB88-vdW", "program": "VASP 6.6.1", "values": {"formation energy": -0.296}, "volume_above_measured_percent": 5.7}, {"method": "PBE+D3", "program": "our DFT code", "values": {"formation energy": -0.251}, "volume_above_measured_percent": 0.1, "vCPU_hours": 1.6, "longest_run": "Our DFT code, PBE+D3 relaxation (28 atoms, 60 k-points, 9 steps): 2.0 min on 16 vCPUs (Intel Xeon)"}, {"method": "rev-vdW-DF2", "program": "VASP 6.6.1", "values": {"formation energy": -0.272}, "volume_above_measured_percent": 3.0}, {"method": "revPBE+D3", "program": "our DFT code", "values": {"formation energy": -0.236}, "volume_above_measured_percent": -1.6, "vCPU_hours": 1.3, "longest_run": "Our DFT code, revPBE+D3 single point (28 atoms, 12 k-points, spin-polarised): 66 s on 4 vCPUs (AMD EPYC)"}, {"method": "rVV10", "program": "VASP 6.6.1", "values": {"formation energy": -0.279}, "volume_above_measured_percent": 8.1}, {"method": "vdW-DF-cx", "program": "VASP 6.6.1", "values": {"formation energy": -0.248}, "volume_above_measured_percent": -0.5}, {"method": "vdW-DF2", "program": "VASP 6.6.1", "values": {"formation energy": -0.349}, "volume_above_measured_percent": 22.5}, {"method": "vdW-DF3-opt2", "program": "VASP 6.6.1", "values": {"formation energy": -0.267}, "volume_above_measured_percent": 2.1}], "meta-GGAs": [{"method": "LAK", "program": "VASP 6.6.1", "caution": "Some of these results are doubtful; see the notes after them.", "values": {"formation energy": -0.459}, "volume_above_measured_percent": 18.8, "notes_on_the_results": {"notes": ["Its relaxation moved far from the starting structure, so its bonding may differ from the real crystal's."]}}, {"method": "MS2", "program": "VASP 6.6.1", "values": {"formation energy": -0.246}, "volume_above_measured_percent": -0.9}, {"method": "revTPSS", "program": "VASP 6.6.1", "notes": ["In our tests this functional took one or more elements, which it isn't run on, to energies that seem too low by over 0.1 eV per atom. A compound could do the same."], "values": {"formation energy": -0.245}, "volume_above_measured_percent": -0.7}, {"method": "r²SCAN", "program": "our DFT code", "values": {"formation energy": -0.398, "cohesive energy": 2.74}, "volume_above_measured_percent": 5.0, "vCPU_hours": 1.3, "longest_run": "Our DFT code, r²SCAN single point (28 atoms, 12 k-points, spin-polarised): 85 s on 4 vCPUs (AMD EPYC)"}, {"method": "r²SCAN", "program": "VASP 6.6.1", "values": {"formation energy": -0.4, "cohesive energy": 2.74}, "volume_above_measured_percent": 4.9}, {"method": "r²SCAN", "program": "ABINIT 10.8.3", "values": {"formation energy": -0.402}, "volume_above_measured_percent": 4.9}, {"method": "r²SCAN+D3", "program": "our DFT code", "values": {"formation energy": -0.383}, "volume_above_measured_percent": 1.8, "vCPU_hours": 1.0, "longest_run": "Our DFT code, r²SCAN+D3 single point (28 atoms, 12 k-points, spin-polarised): 68 s on 4 vCPUs (AMD EPYC)"}, {"method": "r²SCAN+D4", "program": "our DFT code", "values": {"formation energy": -0.388}, "volume_above_measured_percent": 2.8, "vCPU_hours": 1.4, "longest_run": "Our DFT code, r²SCAN+D4 single point (28 atoms, 12 k-points, spin-polarised): 76 s on 4 vCPUs (AMD EPYC)"}, {"method": "r²SCAN+rVV10", "program": "our DFT code", "values": {"formation energy": -0.377, "cohesive energy": 2.96}, "volume_above_measured_percent": 1.5, "vCPU_hours": 0.5, "H100_GPU_hours": 0.0038, "longest_run": "Our DFT code, r²SCAN+rVV10 single point with band energies (28 atoms, 24 k-points, bands at 66 k-points): 49 s on 16 vCPUs (AMD EPYC)"}, {"method": "SCAN", "program": "VASP 6.6.1", "values": {"formation energy": -0.343}, "volume_above_measured_percent": 3.9}, {"method": "r²SCAN+rVV10, corrected for spin–orbit coupling", "program": "our DFT code", "structure_from": "r²SCAN+rVV10", "spin_orbit_shift_from": {"formation energy": "r²SCAN+rVV10+SOC in our DFT code"}, "values": {"formation energy": -0.372}, "H100_GPU_hours": 0.0012, "longest_run": "Our DFT code, r²SCAN+rVV10+SOC single point with band energies (28 atoms, 12 k-points, bands at 14 k-points): 4 s on one H100 GPU"}, {"method": "r²SCAN, corrected for spin–orbit coupling", "program": "our DFT code", "structure_from": "r²SCAN", "spin_orbit_shift_from": {"formation energy": "r²SCAN+SOC in our DFT code"}, "values": {"formation energy": -0.393}, "vCPU_hours": 0.19, "longest_run": "Our DFT code, r²SCAN+SOC single point with band energies (28 atoms, 12 k-points, bands at 14 k-points): 43 s on 16 vCPUs (AMD EPYC)"}], "hybrid functionals": [{"method": "B3LYP", "program": "our DFT code", "caution": "Some of these results are doubtful; see the notes after them.", "values": {"formation energy": -0.445}, "volume_above_measured_percent": 19.1, "vCPU_hours": 6.9, "longest_run": "Our DFT code, B3LYP relaxation (28 atoms, 12 k-points, 10 steps): 5.6 min on 32 vCPUs (Intel Xeon)", "notes_on_the_results": {"notes": ["Its relaxation moved far from the starting structure, so its bonding may differ from the real crystal's."]}}, {"method": "HSE06", "program": "our DFT code", "values": {"formation energy": -0.372}, "volume_above_measured_percent": 5.1, "vCPU_hours": 3.5, "longest_run": "Our DFT code, HSE06 relaxation (28 atoms, 12 k-points, 7 steps): 2.6 min on 32 vCPUs (AMD EPYC)"}, {"method": "HSE06", "program": "VASP 6.6.1", "values": {"formation energy": -0.374}, "volume_above_measured_percent": 3.0}, {"method": "HSE06+D3", "program": "our DFT code", "values": {"formation energy": -0.33}, "volume_above_measured_percent": -4.2, "vCPU_hours": 3.3, "H100_GPU_hours": 0.0038, "longest_run": "Our DFT code, HSE06+D3 relaxation (28 atoms, 12 k-points, 8 steps): 2.0 min on 32 vCPUs (AMD EPYC)"}, {"method": "HSEsol", "program": "our DFT code", "values": {"formation energy": -0.353}, "volume_above_measured_percent": -1.1, "vCPU_hours": 27, "longest_run": "Our DFT code, HSEsol relaxation (28 atoms, 12 k-points, 8 steps): 38 min on 32 vCPUs (Intel Xeon)"}, {"method": "PBE0", "program": "our DFT code", "values": {"formation energy": -0.394}, "volume_above_measured_percent": 5.2, "vCPU_hours": 4.3, "longest_run": "Our DFT code, PBE0 relaxation (28 atoms, 12 k-points, 8 steps): 4.6 min on 32 vCPUs (Intel Xeon)"}, {"method": "r²SCAN0", "program": "our DFT code", "values": {"formation energy": -0.473}, "volume_above_measured_percent": 4.8, "vCPU_hours": 4.6, "longest_run": "Our DFT code, r²SCAN0 relaxation (28 atoms, 12 k-points, 8 steps): 4.7 min on 32 vCPUs (Intel Xeon)"}, {"method": "r²SCANh", "program": "our DFT code", "values": {"formation energy": -0.429}, "volume_above_measured_percent": 5.2, "vCPU_hours": 3.8, "longest_run": "Our DFT code, r²SCANh relaxation (28 atoms, 12 k-points, 8 steps): 3.5 min on 32 vCPUs (AMD EPYC)"}, {"method": "HSE06, corrected for spin–orbit coupling", "program": "our DFT code", "structure_from": "HSE06", "spin_orbit_shift_from": {"formation energy": "r²SCAN+SOC in our DFT code"}, "values": {"formation energy": -0.367}, "vCPU_hours": 1.9, "longest_run": "Our DFT code, HSE06+SOC single point (28 atoms, 6 k-points): 3.1 min on 32 vCPUs (Intel Xeon)"}]}, "without_a_value": [{"methods": ["r²SCAN-L in VASP"], "why": "Our set-up doesn't run it."}, {"methods": ["OFR2 in VASP"], "why": "Our set-up doesn't run it."}], "notes_on_the_results": {"notes_on_several_methods": [{"methods": ["PBE+D3", "revPBE+D3", "rVV10", "r²SCAN+D3", "r²SCAN+D4", "HSE06+D3"], "note": "Its formation energy is from fcc In (space group Fm-3m, not its usual form) and trigonal Te (space group P3_121)."}]}}